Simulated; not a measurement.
{"formula": "KLi3GeO4", "space_group": "P-1", "property": "surface energy and band edges", "of": {"face": "(1 2 -2)", "termination": "0.5 O (out of K2O6), with Li2Ge at 1.77 Å, LiO at 2.11 Å, K2O5.5 (out of K2O6) at 2.43 Å and LiO at 2.75 Å beneath it as cut"}, "method": {"name": "r²SCAN on a slab", "program": "dft"}, "notes": ["The cut isn't flat, but goes round some atoms.", "The cut breaks 12.2 K–O (2.69 to 3.12 Å), 11.0 Li–O (1.90 to 2.22 Å) and 1.2 Ge–O (1.79 Å) bonds per nm², for the two new faces together.", "The slab is bare and stoichiometric. A learned potential (PET-OMat) chose its cut and starting positions, from which r²SCAN relaxed it, with its middle held.", "The remaining notes are on the crystal's structure and ground state.", "The gap in r²SCAN is typically 20 to 30% too narrow, by our tests."], "caution": "Some of these results are doubtful; see the notes after them.", "structure": {"cell": {"a": 5.83, "b": 7.447, "c": 9.889, "alpha": 83.47, "beta": 76.48, "gamma": 79.65}, "sites": [["K", "2i", 0.0014, 0.3836, 0.3845], ["K", "2i", 0.0414, 0.1412, 0.128], ["Li", "2i", 0.1897, 0.4485, 0.8969], ["Li", "2i", 0.1959, 0.1755, 0.6465], ["Li", "2i", 0.1889, 0.9439, 0.3958], ["Li", "2i", 0.4305, 0.0478, 0.8761], ["Li", "2i", 0.4645, 0.5744, 0.3714], ["Li", "2i", 0.4763, 0.322, 0.1136], ["Ge", "2i", 0.1655, 0.7061, 0.1484], ["Ge", "2i", 0.4427, 0.7907, 0.6342], ["O", "2i", 0.1401, 0.2038, 0.8491], ["O", "2i", 0.1787, 0.7111, 0.3244], ["O", "2i", 0.19, 0.9352, 0.593], ["O", "2i", 0.1929, 0.4859, 0.0905], ["O", "2i", 0.3482, 0.6093, 0.7573], ["O", "2i", 0.363, 0.8376, 0.0343], ["O", "2i", 0.3813, 0.3265, 0.5093], ["O", "2i", 0.3934, 0.1037, 0.278]], "relaxed_in": "r²SCAN", "starting_structure": "a measured one from the Crystallography Open Database", "slab": {"atoms": 252, "thickness_A": 17.5, "surface_cell": {"a": 12.66, "b": 13.04, "gamma": 82.6}}}, "values": {"surface_energy_J_per_m2": null, "ionisation_energy_eV": null, "electron_affinity_eV": null}, "ground_state": {"method": "r²SCAN", "program": "dft", "energy_above_hull_meV_per_atom": 0, "magnetic_order": "none"}, "notes_on_the_results": {"notes": ["More than 3.5 Å below the face, neighbouring atoms move 0.8 Å against each other as the slab relaxes, so it may no longer be a piece of this crystal. So its figures are unreliable, and none is given as a value."], "on_the_method": {"known_error": "None applies, since it gives no value."}}, "run_times": {"this_property": ["The learned potential PET-OMat, first guess at the structure, which DFT may not use (36 atoms): 9 s on 4 vCPUs (Intel Xeon).", "The learned potential PET-OMat, screening and relaxations of candidate slabs, 5 runs: from 8 s (at most 128 atoms) to 9.7 min (at most 200 atoms, 6 faces) on 16 vCPUs, summing to 25 min.", "r²SCAN relaxation in a fixed cell, 7 runs (cell with vacuum): from 29 s (72 atoms, 9 k-points, 7 steps) to 4.0 min (252 atoms, 4 k-points, 9 steps) on 16 vCPUs (AMD EPYC), summing to 9.4 min.", "r²SCAN single point, 12 runs: from 7 s (36 atoms, 36 k-points) to 2.8 min (252 atoms, 4 k-points, cell with vacuum) on 16 vCPUs, summing to 9.0 min.", "r²SCAN single point with band energies, 3 runs (cell with vacuum): from 99 s (108 atoms, 12 k-points, bands at 29 k-points) to 5.7 min (252 atoms, 4 k-points, bands at 14 k-points) on 16 vCPUs, summing to 10 min.", "r²SCAN single point with band energies (36 atoms, 18 k-points, bands at 1 k-point): 13 s on 4 vCPUs (Intel Xeon).", "HSE06 single point with band energies (36 atoms, 18 k-points, bands at 1 k-point): 20 s on 16 vCPUs (AMD EPYC).", "HSE06 single point, 2 runs (cell with vacuum): 71 s (72 atoms, 6 k-points) and 2.2 min (108 atoms, 4 k-points) on 16 vCPUs (AMD EPYC).", "Together these used 15 vCPU-hours.", "These runs were for 4 cuts of its faces together."]}}